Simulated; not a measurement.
{"formula": "RhSe2", "space_group": "Pa-3", "property": "relaxed structure and ground state", "method": {"name": "r²SCAN", "program": "dft", "in_general": "The crystal is relaxed with density functional theory in a plane-wave PAW code, using r²SCAN, a meta-GGA functional, with spin. DFT starts from a learned potential's guess (PET-MAD or PET-OMat) where that lies near the starting structure, and from the starting structure too where the guess goes far. A few collinear magnetic orders are tried wherever a moment survives, and the relaxation keeps the starting symmetry unless such an order lowers it. All this is at 0 K, for perfectly ordered crystals, without zero-point energy, spin–orbit coupling, a Hubbard U or long-range dispersion forces."}, "structure": {"cell": {"a": 6.049}, "sites": [["Rh", "4a", 0, 0, 0], ["Se", "8c", 0.3778, 0.3778, 0.3778]], "relaxed_in": "r²SCAN", "starting_structure": "a calculated one from the Materials Project", "before_relaxation": {"space_group": "Pa-3", "cell": {"a": 6.05}, "sites": [["Rh", "4a", 0, 0, 0], ["Se", "8c", 0.3773, 0.3773, 0.3773]]}}, "values": {"volume_Å3_per_atom": 18.45, "density_g_per_cm3": 7.83, "formation_energy_eV_per_atom": -0.455, "cohesive_energy_eV_per_atom": 3.95, "band_gap_eV": 0.0, "magnetic_order": "none"}, "notes_on_the_results": {"notes": ["Relaxed RhSe₂: space group Pa-3, 12 atoms in the primitive cell, 18.45 Å³ per atom, 7.83 g/cm³", "Neighbours: Rh has 6 Se at 2.51 Å [RhSe₆ octahedron, angles 85 to 95°]. Se has 3 Rh at 2.51 Å and 1 Se at 2.56 Å.", "Formation energy: −0.455 eV per atom, from fcc Rh (space group Fm-3m) and trigonal Se (space group P3_121).", "Magnetism: no moments. No lower state came from starting with parallel or opposed spins.", "Band gap (r²SCAN): none, so it is a metal. The density of states at the Fermi level, averaged over about 0.1 eV, is 0.74 per eV per atom."]}, "run_times": {"this_calculation": ["r²SCAN single point, 6 runs (12 atoms): from 5 s (128 k-points, light settings) to 15 s (128 k-points, spin-polarised, light settings) on 4 vCPUs (AMD EPYC), summing to 57 s.", "r²SCAN single point, 4 runs (spin-polarised, light settings): from 7 s (12 atoms, 128 k-points) to 20 s (24 atoms, 64 k-points) on 16 vCPUs, summing to 51 s.", "r²SCAN relaxation (12 atoms, 250 k-points, 4 steps): 7 s on 16 vCPUs (Intel Xeon).", "r²SCAN single point with band energies (12 atoms, 250 k-points, bands at 69 k-points): 6 s on 16 vCPUs (AMD EPYC).", "Together these used 21 vCPU-minutes."]}}